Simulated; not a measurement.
{"formula": "Cu3SnF8", "space_group": "C222", "property": "lattice thermal conductivity", "of": {"temperature_K": 300}, "method": {"name": "harmonic phonons by finite displacements in r²SCAN", "program": "Our DFT code for the forces and phonopy 4.13 for the interpolation, with our own scripts for the force constants and sums", "known_error": "In our tests of r²SCAN, 11 of 136 crystals with a measured structure had an imaginary mode, and in 7 crystals whose lowest mode was at 20i to 73i cm⁻¹, VASP's lay within 9 cm⁻¹ of it."}, "notes": ["The electrons are smeared by 0.15 eV, which weakens any anomaly that comes from the Fermi surface.", "The k-points can move a metal's low modes far: in our tests a denser mesh raised one by half in one metal, and made a large imaginary one real in another.", "The spectrum is that of this magnetic state, and weak moments that the real metal lacks could hide an instability.", "The values leave out spin–orbit coupling.", "The remaining notes are on the crystal's structure and ground state.", "Without a U, r²SCAN can turn an insulating oxide or halide with moments into a metal.", "r²SCAN can give a metal moments that are too large, or that the real one lacks, and can choose the wrong order."], "caution": "Some of these results are doubtful; see the notes after them.", "structure": {"cell": {"a": 5.421, "b": 9.894, "c": 6.408}, "sites": [["Cu", "2a", 0, 0, 0], ["Cu", "4k", 0.25, 0.25, 0.7779], ["Sn", "2d", 0, 0, 0.5], ["F", "4g", 0, 0.1959, 0], ["F", "4h", 0, 0.2025, 0.5], ["F", "8l", 0.2506, 0.4827, 0.7221]], "relaxed_in": "r²SCAN", "starting_structure": "a calculated one from the Alexandria database"}, "values": {"conductivity_W_per_m_K": null}, "ground_state": {"method": "r²SCAN", "program": "our DFT code", "energy_above_hull_meV_per_atom": 154, "magnetic_order": "ferromagnetic", "kind_of_order_is_decided_in_this_method": false}, "notes_on_the_results": {"notes": ["No conductivity was calculated, since the Boltzmann equation needs every phonon to be real.", "The imaginary modes weren't calculated again with more k-points, although too few can make one where the bands are steep.", "There are imaginary modes at 6 of the 6 wavevectors that were calculated. The lowest calculated mode is 106i cm⁻¹ at Γ. It has 81% of its kinetic energy on F and 13% on Cu. F moves furthest. So in r²SCAN the crystal would distort at 0 K, but that functional can invent such a mode in a magnetic metal. In our test it gave a stable ferromagnet (hcp Co) a mode of about 250i cm⁻¹ in two codes, where PBEsol has a real one at 266 cm⁻¹.", "The remaining notes are on the crystal's structure and ground state.", "The magnetic order is undecided, since the lowest states are too close to rank with confidence."]}, "run_times": {"this_property": ["Our DFT code, r²SCAN single point, 92 runs (spin-polarised): from 24 s (12 atoms, 384 k-points) to 7.6 min (24 atoms, 192 k-points) on 16 vCPUs, summing to 3.7 h.", "phonopy, phonon spectrum and thermal properties from given force constants (12 atoms): 1 s on 4 vCPUs (AMD EPYC).", "phonopy, phonon density of states from given force constants (12 atoms): 1 s on 4 vCPUs (AMD EPYC).", "Together these used 59 vCPU-hours."]}}